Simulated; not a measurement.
{"subject": "Segregation of P in place of Rh to the Σ3 (112)[1-10] symmetric tilt boundary of RhAl (CsCl type)", "series": ["Guests in place of Rh at the Σ3 (112)[1-10] symmetric tilt boundary of RhAl (CsCl type), in which the guest changes", "P in place of Rh at the grain boundaries of RhAl (CsCl type), in which the boundary changes"], "method": "Plane-wave PAW r²SCAN, at a cutoff of 450 eV, with no spin–orbit coupling, zero-point energy or entropy. The periodic cell has 192 sites and one guest for every 0.87 nm² of the boundary, 9.9 Å from its images. Its size is fixed, and its second boundary, whose atoms are held, is 14.8 Å away. The learned potential PET-MAD proposed forms at the boundary from 30 starts. r²SCAN relaxed 3 of those forms, mostly the likeliest to be lowest. The perfect crystal, in a cell of 128 sites, was searched likewise. Throughout, the perfect crystal included, the guest replaces one Rh atom. It may prefer another sort of site, which isn't compared here. A guest beside a vacancy wasn't tried, and a large one may lie lower there. Relaxations ran to 0.015 eV/Å, looser than the program's default, on 4 k-points with a Gaussian smearing of 0.25 eV. Each energy is a single point on 22 k-points, at a smearing of 0.15 eV, with a search for lower electronic states, extrapolated to no smearing. In those the program solves a few k-points and interpolates to the rest, which isn't its default, and the search's trials take a coarser mesh. The other cells' meshes are about as dense. The other methods are such single points on r²SCAN's lowest structures, scaled to their own volume of RhAl: PBEsol (360 eV, lengths × 0.9977) and RPBE (360 eV, lengths × 1.0142). Neighbours are an element's atoms up to 1.25 times as far as its nearest. A segregation energy is a form's energy less that of the guest's lowest form in the perfect crystal, so a negative one means that the boundary binds it. Whether the guest would dissolve or precipitate isn't tested.", "known_errors": "In our tests on 6 cases in conducting compounds, twice the area moved the lowest segregation energy by 0.03 eV on average (3% of the mean size, and at most 0.05 eV), and the change in the work of separation by 0.02 eV on average (2% of the mean size, and at most 0.03 eV). Harder searches on other potentials found a form over 0.05 eV lower, in the bulk or at the boundary, in 1 of 20 random cases, and on the faces in 1 of 20. The wider cells were of NiAl, RuAl and TiN, the searches were in those, ZrN and TaN, and neither had a silicide or an antisite.", "lab_check": "Too few measurements could be compared to pass or fail our segregation energies in conducting compounds. Against the only one, a loosely measured free energy in NiAl, r²SCAN bound the guest too strongly, by 438% of the measured size.", "clean_boundary": {"method": "r²SCAN", "crystal": "CsCl type", "sigma": 3, "disorientation_deg": 60.0, "energy_J_m2": 0.646, "excess_volume_A": 0.18, "work_of_separation_J_m2": 3.93, "roomiest_hole_radius_A": 1.9, "roomiest_hole_radius_in_the_bulk_A": 1.67, "repeat_in_coincidence_cells": 1, "found_by": "A search of 1,212 trials on interatomic potentials, ranked by the learned PET-MAD, varied the grains' slide, the boundary's number of atoms and its repeat, at the crystal's composition. r²SCAN relaxed the lowest candidates, and this is the lowest of those that ended soundly, or the simplest that ties with it."}, "in_the_perfect_crystal": [{"form": "in place of Rh", "r²SCAN": {"site_without_the_guest": {"neighbours": "8 Al at a mean 2.58 Å and 6 Rh at a mean 2.98 Å", "Voronoi_volume_A3": 13.2}, "guest_to_neighbours_A": {"Al": [2.53, 2.57, 2.57, 2.59, 2.61, 2.62, 2.63, 2.67], "Rh": [2.88, 2.91, 2.93, 3.07, 3.09, 3.11]}, "guest_Voronoi_volume_A3": 13.5, "largest_move_of_the_host_A": 0.07, "guest_Bader_charge_e": -1.58}}], "at_the_boundary": [{"form": "in place of Rh, 1.4 Å from the plane", "such_places_per_nm2": 9.2, "r²SCAN": {"site_without_the_guest": {"neighbours": "7 Al at a mean 2.58 Å and 6 Rh at a mean 2.95 Å", "Voronoi_volume_A3": 13.7}, "guest_off_that_site_A": 0.37, "guest_to_neighbours_A": {"Rh": [2.31], "Al": [2.57, 2.62, 2.62, 2.67, 2.67, 2.69, 2.83]}, "guest_Voronoi_volume_A3": 14.1, "largest_move_of_the_host_A": 0.14, "guest_Bader_charge_e": -1.33, "segregation_energy_eV": -1.34}}, {"form": "in place of Rh, on the plane (the roomiest site)", "such_places_per_nm2": 4.6, "r²SCAN": {"site_without_the_guest": {"neighbours": "8 Al at a mean 2.62 Å and 6 Rh at a mean 3.04 Å", "Voronoi_volume_A3": 14.0}, "guest_off_that_site_A": 0.85, "guest_to_neighbours_A": {"Rh": [2.37, 2.37], "Al": [2.38, 2.38, 2.46, 2.68, 2.68]}, "guest_Voronoi_volume_A3": 14.2, "largest_move_of_the_host_A": 0.15, "guest_Bader_charge_e": -1.61, "segregation_energy_eV": -0.78}}, {"form": "in place of Rh, 1.9 Å from the plane (the tightest site)", "such_places_per_nm2": 9.2, "r²SCAN": {"site_without_the_guest": {"neighbours": "8 Al at a mean 2.58 Å and 6 Rh at a mean 2.98 Å", "Voronoi_volume_A3": 13.3}, "guest_off_that_site_A": 0.63, "guest_to_neighbours_A": {"Al": [2.36, 2.52, 2.52, 2.59, 2.71, 2.82, 2.83], "Rh": [2.59, 2.59, 2.63]}, "guest_Voronoi_volume_A3": 13.5, "largest_move_of_the_host_A": 0.34, "guest_Bader_charge_e": -1.51, "segregation_energy_eV": -0.43}}], "lowest_form": {"segregation_energy_eV": {"r²SCAN": -1.34, "PBEsol": -1.24, "RPBE": -1.17}, "agreement": "The methods agree on the sign. In r²SCAN, PBEsol and RPBE the boundary binds the guest. They span 0.17 eV, or 13% of the largest."}, "cohesion": {"method": "The cell is parted at the weakest cut that was found for the clean boundary (others may be as weak) by 13 Å of vacuum, with a dipole correction, and relaxed. The change in the work of separation is the guest's energy on the faces less that in its lowest form at the boundary (Rice and Wang's measure), so a positive one strengthens it and a negative one embrittles it. This is ideal brittle parting, with no plasticity, and it matters only as far as the guest gathers there. r²SCAN relaxed 3 of the potential's forms on the faces.", "lab_check": "Too few measurements could be compared to pass or fail our changes to cohesion in conducting compounds. r²SCAN had the right sign for 0 of 2 guests that mechanical tests find to strengthen NiAl's boundaries, or for 2 of 2 with the guest left where the cut finds it. No other compound was checked.", "with_the_guest_in_its_lowest_form_on_or_just_under_either_face": {"form": "1.0 Å beyond the outermost plane of a face that ends in Al and Rh, with one Rh site left empty on the other face", "r²SCAN": {"site_without_the_guest": {"neighbours": "5 Al at a mean 2.50 Å and 3 Rh at a mean 2.93 Å"}, "guest_to_neighbours_A": {"Rh": [2.28, 2.28, 2.5], "Al": [2.49]}, "largest_move_of_the_host_A": 0.23, "guest_Bader_charge_e": -0.34, "change_in_work_function_eV": 0.2, "segregation_energy_eV": -4.24}, "change_in_work_of_separation_eV_per_guest": {"r²SCAN": -2.9, "PBEsol": -2.71, "RPBE": -2.35}, "at_this_coverage": {"r²SCAN": {"J_m2": -0.53, "percent_of_the_clean_work": -13.6}}, "agreement": "The methods agree on the sign. In r²SCAN, PBEsol and RPBE it lowers the work of separation of the boundary. They span 0.55 eV, or 19% of the largest."}, "with_the_guest_left_where_that_cut_finds_it": "the same form"}, "structure": {"about": "The lowest form at the boundary, relaxed in r²SCAN, in Å, from the guest outwards. The boundary is normal to z.", "cell": [[8.425, 5.159, 0.0], [-8.425, 5.159, 0.0], [0.0, 0.0, 29.547]], "atoms": "P 0.00 0.00 0.00; Rh 0.00 0.03 2.31; Al 0.00 2.54 -0.37; Al 2.23 -0.92 1.03; Al -2.23 -0.92 1.03; Al 2.07 0.83 -1.46; Al -2.08 0.83 -1.46; Al 0.00 -2.67 -0.35; Al -0.01 -0.86 -2.70; Rh 2.14 1.72 1.04; Rh -2.15 1.71 1.04; Rh 2.10 -1.75 -1.50; Rh -2.11 -1.75 -1.50; Rh -0.01 1.73 -2.82; Al 0.00 2.60 2.34; Al 0.00 -2.60 2.34; Rh 2.09 -3.46 1.01; Rh -2.09 -3.46 1.01; Al 2.11 0.87 3.49; Al -2.12 0.87 3.49; Rh 4.20 -0.02 -0.38; Rh -4.21 -0.02 -0.38; Rh 2.10 3.40 -1.50; Rh -2.11 3.40 -1.50; Rh -0.01 -3.44 -2.77; Rh 2.10 -1.72 3.52; Rh -2.10 -1.72 3.52; Rh 2.09 -0.02 -3.94; Rh -2.10 -0.02 -3.94; Al -0.01 -0.85 4.74; Rh 4.23 0.01 2.40; Rh -4.23 0.01 2.40; Al 4.21 2.53 -0.34; Al -4.22 2.53 -0.34; Rh 0.00 1.72 4.76; Al 0.00 4.29 -2.73; Al 4.20 -0.88 -2.72; Al -4.21 -0.88 -2.72; Rh 0.00 5.12 -0.37; Al 2.11 -2.58 -3.93; Al 2.10 2.58 -3.94; Al -2.12 -2.58 -3.93; Al -2.11 2.58 -3.94; Al -0.01 0.86 -5.18; Rh 4.19 1.70 -2.78; Rh -4.20 1.70 -2.78; Rh 2.10 3.44 3.53; Rh -2.11 3.44 3.53; Rh -0.01 -1.72 -5.18; Al 4.21 2.56 2.36; Al -4.21 2.56 2.36; Rh 0.00 -5.16 2.39; Rh 0.00 -3.42 4.79; Rh -0.01 3.47 -5.21; Rh 2.10 0.01 5.96; Rh -2.11 0.01 5.96; Al 4.21 -0.85 4.74; Al -4.22 -0.85 4.74; Al 0.00 4.31 4.74; Al 6.31 -0.88 1.01; Al -6.32 -0.88 1.01; Al 6.31 0.84 -1.48; Al -6.32 0.84 -1.48; Rh 4.21 1.74 4.79; Rh -4.22 1.74 4.79; Al 4.20 0.85 -5.17; Al -4.21 0.85 -5.17; Al -0.01 -4.30 -5.17; Al 2.10 -0.85 -6.37; Al -2.11 -0.85 -6.38; Al 2.10 -2.56 5.96; Al -2.11 -2.56 5.96; Al 2.10 2.60 5.95; Al -2.11 2.60 5.95; Rh 4.21 -1.71 -5.17; Rh -4.22 -1.72 -5.17; Rh 2.10 1.72 -6.38; Rh -2.11 1.73 -6.38; Al -0.01 0.88 7.18; Al 6.32 0.87 3.50; Al -6.33 0.87 3.50; Rh -0.01 -1.70 7.19; Rh 6.31 -0.01 -3.95; Rh -6.32 -0.01 -3.95; Rh 2.10 -3.43 -6.38; Rh -2.12 -3.43 -6.38; Rh -0.01 0.01 -7.59; Rh -0.01 3.46 7.18; Al -0.01 -2.56 -7.59; Al -0.01 2.60 -7.60; Al -0.01 -4.28 7.19; Al 4.21 0.88 7.19; Al -4.22 0.88 7.19; Rh 4.21 -1.70 7.19; Rh -4.22 -1.70 7.19; Rh 4.20 0.01 -7.59; Rh -4.22 0.01 -7.59; Rh 6.32 0.02 5.97; Al 2.10 -0.84 8.40; Rh -6.33 0.02 5.97; Al -2.11 -0.84 8.40; Rh 2.10 1.74 8.39; Rh -2.11 1.74 8.39; Al 6.31 -0.85 -6.39; Al -6.33 -0.85 -6.39; Al 4.20 -2.56 -7.59; Al -4.22 -2.57 -7.59; Al 2.10 0.88 -8.82; Al -2.12 0.88 -8.82; Rh -0.01 -5.14 -7.61; Rh 2.10 -1.70 -8.81; Rh -2.12 -1.70 -8.81; Rh 2.10 -3.42 8.40; Rh -2.11 -3.42 8.40; Rh -0.01 0.02 9.60; Rh 2.10 3.46 -8.81; Rh -2.12 3.46 -8.81; Al -0.01 -2.55 9.61; Al -0.01 2.61 9.61; Al -0.01 -0.83 -10.04; Rh -0.01 1.74 -9.99; Rh 4.20 0.02 9.61; Rh -4.22 0.02 9.61; Al 6.31 -0.84 8.40; Al -6.33 -0.84 8.40; Rh -0.01 -3.41 -10.00; Al 4.20 -2.55 9.61; Al -4.22 -2.55 9.61; Al 6.31 0.88 -8.82; Rh -0.01 -5.14 9.60; Al -6.33 0.88 -8.82; Al 4.20 -0.83 -10.04; Al -4.22 -0.83 -10.04; Al -0.01 4.33 -10.04; Rh 4.20 1.74 -9.99; Rh -4.22 1.74 -9.99; Al 2.10 0.88 10.84; Al -2.12 0.88 10.84; Rh 2.10 -1.69 10.83; Rh -2.12 -1.69 10.83; Rh 2.10 0.05 -11.26; Rh -2.12 0.05 -11.26; Rh 2.10 3.47 10.83; Rh -2.12 3.47 10.83; Al 2.10 -2.55 -11.29; Al -2.12 -2.55 -11.29; Al 2.10 2.61 -11.29; Al -2.12 2.61 -11.29; Al -0.01 -0.83 12.05; Rh -0.01 1.75 12.00; Al -0.01 0.92 -12.43; Rh -0.01 -3.41 12.01; Rh -0.01 -1.68 -12.39; Al 6.31 0.88 10.84; Al -6.33 0.88 10.84; Al 4.20 -0.83 12.05; Al -4.22 -0.83 12.05; Al -0.01 4.33 12.05; Rh 4.20 1.75 12.01; Rh -4.22 1.75 12.01; Rh -0.01 3.48 -12.39; Rh 6.31 0.05 -11.26; Rh -6.33 0.05 -11.26; Al -0.01 -4.24 -12.43; Al 4.20 0.92 -12.43; Al -4.22 0.92 -12.43; Rh 4.20 -1.68 -12.39; Rh -4.22 -1.68 -12.39; Rh 2.09 0.05 13.27; Rh -2.12 0.05 13.27; Al 2.09 -2.54 13.30; Al -2.12 -2.54 13.30; Al 2.09 2.61 13.30; Al -2.12 2.61 13.30; Al 2.09 -0.80 -13.77; Al -2.12 -0.80 -13.77; Rh 2.09 1.78 -13.77; Rh -2.12 1.78 -13.77; Rh 2.09 -3.38 -13.77; Rh -2.12 -3.38 -13.77; Al -0.01 0.92 14.44; Rh -0.01 -1.68 14.41; Rh 6.31 0.05 13.27; Rh -6.33 0.05 13.27; Rh -0.01 3.48 14.41; Al -0.01 -4.24 14.44; Al 4.20 0.92 14.44; Al -4.22 0.92 14.44; Rh 4.20 -1.68 14.41; Rh -4.22 -1.68 14.41; Al 6.31 -0.80 -13.77; Al -6.33 -0.80 -13.77"}, "run_times": ["relaxations with the learned potential PET-MAD, which propose the guest's sites, 3 runs (128 to 192 atoms): 81 to 150 s each on 16 vCPUs (AMD EPYC).", "r²SCAN relaxation, 7 runs (128 to 192 atoms): 104 to 301 s each on 8 vCPUs (AMD EPYC).", "r²SCAN single point, with a search for lower electronic states, in the DFT code (128 atoms): 32 s on one H100.", "r²SCAN single point, with a search for lower electronic states, in the DFT code, 4 runs (128 to 192 atoms): 186 to 735 s each on 16 vCPUs (AMD EPYC).", "PBEsol stresses of the perfect crystal, for its lattice, in the DFT code (2 atoms): 10 s on 16 vCPUs (AMD EPYC).", "PBEsol single point, with a search for lower electronic states, in the DFT code, 3 runs (128 to 192 atoms): 15 to 27 s each on one H200.", "PBEsol single point, with a search for lower electronic states, in the DFT code, 3 runs (128 to 192 atoms): 21 to 28 s each on one H100.", "RPBE stresses of the perfect crystal, for its lattice, in the DFT code (2 atoms): 8 s on 16 vCPUs (AMD EPYC).", "RPBE single point, with a search for lower electronic states, in the DFT code, 5 runs (128 to 192 atoms): 17 to 28 s each on one H200.", "r²SCAN single point, with a search for lower electronic states, in the DFT code, 3 runs (192 atoms): 46 to 66 s each on one H200.", "r²SCAN relaxation (192 atoms): 16 s on one H100.", "r²SCAN relaxation, 4 runs (192 atoms): 14 to 18 s each on one H200.", "RPBE single point, with a search for lower electronic states, in the DFT code (192 atoms): 38 s on one H100."]}